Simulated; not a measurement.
{"formula": "WCoIr2", "space_group": "Amm2", "property": "altermagnetism and spin splitting", "method": {"name": "r²SCAN", "program": "dft", "known_error": "Its classing of a given order agreed with a second analysis for all 137 antiferromagnets in our tests, so it is as sure as the calculated order and structure."}, "notes": ["The values leave out spin–orbit coupling.", "The remaining notes are on the crystal's structure and ground state.", "r²SCAN puts the magnetic metals Cr, Fe and Co too low in energy beside many of their compounds, so one that has been made can seem unstable, most of all where that element is among its competing phases.", "r²SCAN can give a metal moments that are too large, or that the real one lacks, and can choose the wrong order."], "structure": {"cell": {"a": 4.315, "b": 5.438, "c": 9.352}, "sites": [["W", "2a", 0, 0, 0], ["W", "2b", 0.5, 0, 0.3301], ["Co", "4d", 0, 0.2468, 0.2488], ["Ir", "2a", 0, 0, 0.4978], ["Ir", "2b", 0.5, 0, 0.8337], ["Ir", "4e", 0.5, 0.2498, 0.5896]], "relaxed_in": "r²SCAN", "starting_structure": "a calculated one from the Open Quantum Materials Database"}, "values": {"is_altermagnet": false, "largest_spin_moment_within_a_sphere_μB": 1.6, "best_other_order_less_best_altermagnet_meV_per_magnetic_atom": -115}, "ground_state": {"method": "r²SCAN", "program": "dft", "energy_above_hull_meV_per_atom": 36, "magnetic_order": "antiferromagnetic"}, "notes_on_the_results": {"notes": ["In the calculated order, spins are parallel out to 4.32 Å, and opposed in all of the Co–Co pairs at 4.68 Å and in none at 5.08 Å. The real crystal's pattern can be another.", "It isn't an altermagnet, since a translation takes one spin's atoms to the other's, which makes the two spins' bands the same at every k-point. Of the orders that were searched, the best altermagnet lies 115 meV per Co higher. That compares the best order of each sort on the structure and k-points of the search's rougher runs, and so leaves out what each gains by relaxing."]}}